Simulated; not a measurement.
{"formula": "Ba5In2As6", "space_group": "Pbam", "property": "effective masses", "method": {"name": "r²SCAN+rVV10 without spin–orbit coupling or phonons, as the bare bands' conductivity masses, averaged over each edge's carriers at 300 K", "program": "The DFT code and BoltzTraP2 26.3.1"}, "notes": ["A carrier's mass is the harmonic mean over directions.", "The distance to the next band is the least at one k-point, among the states within 0.1 eV of the edge.", "Coordinates of k are in the reciprocal axes of the conventional cell."], "caution": "Some of these results are doubtful; see the notes after them.", "structure": {"cell": {"a": 12.726, "b": 14.512, "c": 4.514}, "sites": [["Ba", "2a", 0, 0, 0], ["Ba", "4g", 0.084, 0.2558, 0], ["Ba", "4g", 0.1748, 0.5134, 0], ["In", "4h", 0.1755, 0.7123, 0.5], ["As", "4g", 0.1624, 0.8146, 0], ["As", "4h", 0.0107, 0.4143, 0.5], ["As", "4h", 0.1575, 0.1012, 0.5]], "relaxed_in": "r²SCAN+rVV10", "starting_structure": "a calculated one from the Alexandria database"}, "values": {"electron_mass_mₑ": 0.36, "electron_masses_by_direction_mₑ": {"along c": 0.21, "along b": 0.32, "along a": 1.6}, "electron_density_of_states_mass_mₑ": 0.73, "effective_density_of_conduction_states_at_300_K_per_cm3": 1.6e+19, "conduction_bottom_at": "near k = (0, 0.4, 0)", "distance_to_the_next_conduction_band_eV": 0.0, "hole_mass_mₑ": 0.62, "hole_masses_by_direction_mₑ": {"along c": 0.27, "along b": 1.0, "along a": 15}, "hole_density_of_states_mass_mₑ": 1.6, "effective_density_of_valence_states_at_300_K_per_cm3": 5.1e+19, "valence_top_at": "near k = (0, 0.4, 0)", "distance_to_the_next_valence_band_eV": 0.0}, "ground_state": {"method": "r²SCAN+rVV10", "program": "dft", "energy_above_hull_meV_per_atom": 4, "magnetic_order": "none"}, "notes_on_the_results": {"notes": ["The gap of these bands, 0.25 eV, is well under HSE06's with spin–orbit coupling, 0.56, so a light band's mass is probably too light.", "The remaining notes are on the crystal's structure and ground state.", "In r²SCAN+rVV10, a gap as narrow as this crystal's is often half the real one, or less."], "on_the_method": {"known_error": "These bands' gap is far from HSE06's, which our tests don't cover, and a light band's mass can then be off by a factor of two or more."}}, "run_times": {"this_property": ["r²SCAN+rVV10 single point with band energies, 7 runs (26 atoms, 32 k-points): from 18 s (bands at 2 k-points) to 5.6 min (bands at 246 k-points) on 16 vCPUs, summing to 18 min.", "BoltzTraP2, band interpolation and Boltzmann transport (26 atoms, 7 bands, 485 irreducible k-points): 9 s on 4 vCPUs (AMD EPYC).", "Together these used 4.8 vCPU-hours."]}}